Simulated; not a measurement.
{"formula": "K3Mn2I8", "space_group": "R-3m", "property": "magnetic ground state among collinear orders", "method": {"name": "r²SCAN+U+rVV10 (U = 1.7 eV on Mn)", "program": "dft", "known_error": "On oxides and halides with a U in our tests, it told rightly whether a magnet has a net moment or is an antiferromagnet in 158 of 184, missed measured ordered moments by 0.3 μB on average, and gave an order to 10 of 11 that really have none. Its competing phases and elements may have used any of our builds. Put on one zero, their energies agreed within 0.13 meV per atom in nine of ten, but about one magnetic run in fifty ended in another state."}, "notes": ["The moments are spins alone, and a site's is that within a sphere whose radius is about 0.4 of its atom's shortest bond.", "A label such as I2 counts that element's sites, in the structure's order.", "The values with spin–orbit coupling rest on a further run, with no atom moved and the spins started along c. All the others leave it out.", "The polarisation is averaged over about 0.1 eV."], "caution": "Some of these results are doubtful; see the notes after them.", "values": {"magnetic_order": "ferromagnetic", "kind_of_order_is_decided_in_this_method": false, "net_moment_μB_per_formula_unit": 9.0, "magnetisation_T": 0.19, "site_moments_μB": {"Mn": 4.38, "I2": -0.05}, "spin_polarisation_at_fermi_level_percent": 100, "whole_band_gap_of_the_insulating_spin_eV": 3.7, "with_spin_orbit": {"sizes_of_spin_moments_μB": {"Mn": 4.39}, "net_spin_moment_μB_per_formula_unit": 9.04}, "without_it_on_the_same_k_points": {"sizes_of_spin_moments_μB": {"Mn": 4.38}, "net_spin_moment_μB_per_formula_unit": 9.0}, "list_of_orders": [{"order": "spins opposed in none of the Mn–Mn pairs at 5.90 Å and all at 6.14 Å", "energy_meV_per_magnetic_atom": -0.7}, {"order": "spins opposed in all of the Mn–Mn pairs at 5.90 Å and none at 6.14 Å", "energy_meV_per_magnetic_atom": -0.2}, {"order": "parallel spins", "energy_meV_per_magnetic_atom": 0}, {"order": "spins opposed in all of the Mn–Mn pairs at 5.90 Å and all at 6.14 Å", "energy_meV_per_magnetic_atom": 1.4}]}, "structure": {"cell": {"a": 8.014, "c": 29.829}, "sites": [["K", "3a", 0, 0, 0], ["K", "6c", 0, 0, 0.2006], ["Mn", "6c", 0, 0, 0.401], ["I", "6c", 0, 0, 0.3124], ["I", "18h", 0.1576, 0.8424, 0.1034]], "relaxed_in": "r²SCAN+U+rVV10 (U = 1.7 eV on Mn)", "starting_structure": "a calculated one from the Alexandria database"}, "ground_state": {"method": "r²SCAN+U+rVV10", "program": "dft", "energy_above_hull_meV_per_atom": 111}, "notes_on_the_results": {"notes": ["By their coarse meshes of k-points, the list's energies can be several meV off.", "The magnetic order is undecided, since the lowest states are too close to rank with confidence. One of them has opposed spins and no net moment, and the values are for another.", "This is the lowest state found from ten collinear starts. The list's distances and energies, per Mn, are from rougher runs with fewer k-points, on the structure relaxed from parallel spins. With the full k-points, and relaxed only where that promised a gain, the best other state lies 1.4 meV per Mn higher. The list leaves out further states, from +49 up.", "The Mn ions lie on a symmetry axis and, by a rough count from the net moment, may have their d level partly filled. Uniform strains that split it led to no clearly lower state, but no run started from a Jahn–Teller distortion that alternates from ion to ion. So r²SCAN+U+rVV10 could have missed a gap that needs such a distortion, or an order of the orbitals or charges.", "The electrons with a U may settle in several states, and this is the lowest that a search found in this cell.", "It is a half-metal, with its gap in the minority spin.", "The crystal comes out as a metal with its U, which suits insulators: a U favours moments, and an order of charges or orbitals that would open a gap can be missed.", "Spin–orbit coupling takes the ground state's density of states at the Fermi level from 0.53 to 0.42 per eV per atom."]}}